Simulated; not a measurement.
{"formula": "SnTe", "space_group": "Fm-3m", "property": "relaxed structure and ground state", "method": {"name": "revPBE", "program": "dft", "in_general": "The crystal is relaxed with density functional theory in a plane-wave PAW code, using revPBE, a GGA functional, with spin. DFT starts from a learned potential's guess (PET-MAD or PET-OMat) where that lies near the starting structure, and from the starting structure too where the guess goes far. A few collinear magnetic orders are tried wherever a moment survives, and the relaxation keeps the starting symmetry unless such an order lowers it. All this is at 0 K, for perfectly ordered crystals, without zero-point energy, spin–orbit coupling, a Hubbard U or long-range dispersion forces.", "caveats": ["Spin–orbit coupling, which is left out, may narrow or close this gap. In our tests on 257 tellurides, pooled over methods from PBE and r²SCAN to hybrids and G₀W₀, it took 0.2 eV off the gap in the median, and up to 0.6."]}, "values": {"volume_Å3_per_atom": 33.77, "density_g_per_cm3": 6.06, "formation_energy_eV_per_atom": -0.279, "band_gap_eV": 0.14, "least_direct_gap_eV": 0.14, "magnetic_order": "none"}, "structure": {"cell": {"a": 6.465}, "sites": [["Sn", "4a", 0, 0, 0], ["Te", "4b", 0.5, 0.5, 0.5]], "relaxed_in": "revPBE", "starting_structure": "a measured one from the Crystallography Open Database", "before_relaxation": {"space_group": "Fm-3m", "cell": {"a": 6.32}, "sites": [["Sn", "4a", 0, 0, 0], ["Te", "4b", 0.5, 0.5, 0.5]]}}, "measured": ["Measured at an unlisted temperature: a = 6.320 Å (Russian Journal of Inorganic Chemistry 31, 729, 1986; COD 4031692). The relaxed volume is 7.0% larger."], "notes_on_the_results": {"notes": ["Relaxed SnTe: space group Fm-3m, 2 atoms in the primitive cell, 33.77 Å³ per atom, 6.06 g/cm³", "Neighbours: Sn has 6 Te at 3.23 Å [SnTe₆ octahedron]. Te has 6 Sn at 3.23 Å.", "Formation energy: −0.279 eV per atom, from grey Sn (space group Fd-3m) and trigonal Te (space group P3_121).", "Magnetism: no moments survive from a start with parallel spins.", "Band gap (revPBE): 0.14 eV, direct, at L. Spin–orbit coupling, which is left out, may narrow or close this gap. In our tests on 257 tellurides, pooled over methods from PBE and r²SCAN to hybrids and G₀W₀, it took 0.2 eV off the gap in the median, and up to 0.6."]}, "run_times": {"this_calculation": ["revPBE single point (2 atoms, 5×5×5 k-mesh, spin-polarised): 2 s on 4 vCPUs (Intel Xeon).", "revPBE relaxation, 3 runs (2 atoms): from 3 s (7×7×7 k-mesh, 4 steps) to 17 s (8×8×8 k-mesh, 4 steps) on 4 vCPUs (Intel Xeon), summing to 29 s.", "revPBE single point with band energies, 3 runs (2 atoms, 7×7×7 k-mesh): from 2 s (bands at 72 k-points) to 3 s (bands at 3 k-points) on 4 vCPUs (Intel Xeon), summing to 8 s.", "Together these used 2.6 vCPU-minutes."]}}